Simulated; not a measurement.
{"formula": "LaY2Fe", "space_group": "Pnma", "property": "altermagnetism and spin splitting", "method": {"name": "r²SCAN", "program": "dft", "known_error": "Its classing of a given order agreed with a second analysis for all 137 antiferromagnets in our tests, so it is as sure as the calculated order and structure."}, "notes": ["In the calculated order, spins are opposed in half of the Fe–Fe pairs at 4.62 Å and in all at 5.09 Å. The real crystal's pattern can be another.", "The remaining notes are on the crystal's structure and ground state.", "r²SCAN puts the magnetic metals Cr, Fe and Co too low in energy beside many of their compounds, so one that has been made can seem unstable, most of all where that element is among its competing phases.", "r²SCAN can give a metal moments that are too large, or that the real one lacks, and can choose the wrong order."], "caution": "The crystal's structure or ground state is in some doubt; see the notes after the results.", "values": {"is_altermagnet": false, "largest_spin_moment_within_a_sphere_μB": 1.93, "best_other_order_less_best_altermagnet_meV_per_magnetic_atom": -23}, "structure": {"cell": {"a": 7.14, "b": 9.489, "c": 6.619}, "sites": [["La", "4c", 0.0673, 0.25, 0.1217], ["Y", "8d", 0.166, 0.0648, 0.6698], ["Fe", "4c", 0.373, 0.25, 0.9718]], "relaxed_in": "r²SCAN", "starting_structure": "a guess, made by putting other elements into a known structure and scaling its cell"}, "ground_state": {"method": "r²SCAN", "program": "dft", "energy_above_hull_meV_per_atom": 137, "magnetic_order": "antiferromagnetic"}, "notes_on_the_results": {"notes": ["It isn't an altermagnet, since a translation takes one spin's atoms to the other's, which makes the two spins' bands the same at every k-point. Of the orders that were searched, the best altermagnet lies 23 meV per Fe higher. That compares the best order of each sort on the structure and k-points of the search's rougher runs, and so leaves out what each gains by relaxing.", "The remaining notes are on the crystal's structure and ground state.", "In its magnetic order, a distortion shifts atoms by up to 0.01 Å, which is averaged out in the structure that is given."]}}